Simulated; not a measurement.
{"formula": "PtB", "space_group": "R-3m", "property": "surface energy and work function", "of": {"face": "(0 1 -1 2)", "termination": "B, with Pt at 0.50 Å beneath it as cut"}, "method": {"name": "r²SCAN on a slab", "program": "dft", "known_error": "In our r²SCAN tests, work functions were 0.2 eV too low on average and up to 0.7 (37 faces of 16 crystals), and five elements' mean surface energies within 21% of measurement; compounds' are untested."}, "notes": ["The surface stress is rough: in our test on one face of a metal, it went from 0.8 to 1.9 N/m with the mesh and the thickness.", "The cut breaks 10.9 Pt–B (2.12 Å), 5.5 B–B (2.03 Å) and 5.5 Pt–Pt (2.96 Å) bonds per nm², for the two new faces together.", "The slab is bare and stoichiometric. A learned potential (PET-OMat) chose its cut and starting positions, from which r²SCAN relaxed it. A reconstruction may have been missed, and no other thickness was tried.", "The values leave out spin–orbit coupling."], "structure": {"cell": {"a": 3.079, "c": 17.012}, "sites": [["Pt", "6c", 0, 0, 0.2363], ["B", "6c", 0, 0, 0.362]], "relaxed_in": "r²SCAN", "starting_structure": "a calculated one from the Open Quantum Materials Database", "slab": {"atoms": 24, "thickness_A": 15.3, "surface_cell": {"a": 3.08, "b": 5.94, "gamma": 90.0}}}, "values": {"surface_energy_J_per_m2": 1.5, "work_function_eV": 5.21, "tensile_surface_stress_averaged_over_directions_N_per_m": 2.9, "outer_atoms_move_out_from_slab_middle_A": {"B": -0.26}}, "ground_state": {"method": "r²SCAN", "program": "dft", "energy_above_hull_meV_per_atom": 13, "magnetic_order": "none"}, "run_times": {"this_property": ["The learned potential PET-OMat, first guess at the structure, which DFT may not use (4 atoms): 12 s on 4 vCPUs (Intel Xeon).", "The learned potential PET-OMat, screening and relaxations of candidate slabs, 3 runs (at most 112 atoms): from 23 s (1 face) to 1.7 min (12 faces) on 16 vCPUs, summing to 2.8 min.", "r²SCAN relaxation in a fixed cell (24 atoms, 84 k-points, cell with vacuum, 6 steps): 76 s on 4 vCPUs (Intel Xeon 6975P-C).", "r²SCAN single point (24 atoms, 180 k-points, cell with vacuum): 18 s on 16 vCPUs (AMD EPYC).", "r²SCAN single point, 3 runs (4 atoms): from 26 s (3,888 k-points) to 46 s (4,500 k-points) on 4 vCPUs (Intel Xeon), summing to 1.7 min.", "r²SCAN relaxation in a fixed cell, 2 runs (cell with vacuum): 7 s (12 atoms, 144 k-points, 4 steps) and 33 s (24 atoms, 84 k-points, 5 steps) on 16 vCPUs (AMD EPYC).", "r²SCAN single point (12 atoms, 324 k-points, cell with vacuum): 29 s on 4 vCPUs (Intel Xeon).", "r²SCAN single point (24 atoms, 180 k-points, cell with vacuum): 34 s on 16 vCPUs (AMD EPYC).", "Together these used 84 vCPU-minutes.", "These runs were for 3 cuts of its faces together."]}}